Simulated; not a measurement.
{"formula": "SrEuCl2F2", "space_group": "P4mm", "property": "band gap", "method": {"name": "HSE06, without phonons or spin–orbit coupling", "program": "our DFT code", "known_error": "In our tests on three rock-salt chalcogenides of divalent europium, HSE06's gap was 1 to 1.5 eV narrower than the measured one, and we have no test on its other compounds."}, "notes": ["The least direct gap is taken within one spin.", "With divalent europium this gap depends on the code: VASP's is usually about 0.3 eV narrower than our DFT code's.", "HSE06 with spin–orbit coupling isn't set up here for magnets.", "The remaining notes are on the crystal's structure and ground state.", "r²SCAN can make the volume of a compound of divalent Eu 5% too small.", "r²SCAN puts europium's filled 4f states too high, so the real gap may be much wider than r²SCAN's.", "r²SCAN can choose the wrong magnetic order, or give one to a crystal that really has none."], "caution": "The crystal's structure or ground state is in some doubt; see the notes after the results.", "structure": {"cell": {"a": 4.106, "c": 6.98}, "sites": [["Sr", "1a", 0, 0, 0], ["Eu", "1b", 0.5, 0.5, 0.4053], ["Cl", "1a", 0, 0, 0.5536], ["Cl", "1b", 0.5, 0.5, 0.8445], ["F", "2c", 0.5, 0, 0.2008]], "relaxed_in": "r²SCAN", "starting_structure": "a calculated one from the Open Quantum Materials Database"}, "values": {"band_gap_eV": 3.36, "gap_type": "indirect", "valence_top_at": "A", "conduction_bottom_at": "Γ", "least_direct_gap_eV": 3.42, "least_direct_gap_at": "Γ", "band_gap_with_spin_orbit_eV": null}, "ground_state": {"method": "r²SCAN", "program": "our DFT code", "energy_above_hull_meV_per_atom": 0, "band_gap_eV": 1.28, "magnetic_order": "ferromagnetic", "kind_of_order_is_decided_in_this_method": false}, "notes_on_the_results": {"notes": ["Both edges belong to the majority spin.", "The remaining notes are on the crystal's structure and ground state.", "The magnetic order is undecided, since the lowest states are too close to rank with confidence.", "The gap depends on the order: in r²SCAN and on the same k-points, another state, with opposed spins and no net moment, has a gap that is 0.07 eV wider."]}, "run_times": {"this_property": ["Our DFT code, HSE06 single point with band energies (6 atoms, 75 k-points, bands at 5 k-points, spin-polarised): 13 s on 16 vCPUs (AMD EPYC)."]}}